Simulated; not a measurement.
{"formula": "AcCH", "space_group": "C2/m", "property": "relaxed structure and formation energy", "method": {"name": "r²SCAN", "program": "dft", "known_error": "On compounds other than oxides and halides in our tests, it missed measured formation enthalpies by 0.06 eV per atom and volumes by 1.6% on average."}, "notes": ["A learned potential took the relaxation's first steps, and DFT finished it. No distortion of lower symmetry was looked for, except any that an order of spins or orbitals brings, so the crystal may be unstable against one.", "The values with spin–orbit coupling rest on a further run, with no atom moved. All the others leave it out.", "The hull is built from a list of measured and predicted phases of these elements, in the same method. Most of those were relaxed by a learned potential and then loosely by DFT, which in a few left the potential's cell as it was.", "The states at the Fermi level are averaged over about 0.1 eV.", "The formation energy leaves out zero-point energy, which matters with so much hydrogen.", "The formation energy is relative to fcc Ac, graphite and H₂ molecules.", "Our list of phases has no other structure of this formula, so none was compared.", "Actinium has no stable isotope, so this crystal is radioactive."], "values": {"formation_energy_eV_per_atom": -0.479, "energy_above_hull_meV_per_atom": 0, "cohesive_energy_eV_per_atom": 4.97, "band_gap_eV": 0.0, "states_at_fermi_level_per_eV_per_atom": 0.3, "unenhanced_sommerfeld_coefficient_mJ_per_K2_per_mol_of_atoms": 0.72, "density_g_per_cm3": 7.26, "volume_Å3_per_atom": 18.3, "magnetic_order": "none", "formation_energy_with_spin_orbit_eV_per_atom": -0.476, "band_gap_with_spin_orbit_eV": 0.0, "states_at_fermi_level_with_spin_orbit_per_eV_per_atom": 0.3, "dimensions_of_bonding": 3, "is_polar": false, "nearest_neighbours_Å": {"C–C": 1.3, "Ac–H": 2.55}, "neighbours": {"Ac": "4 H (1 at 2.55, 2 at 2.58 and 1 at 2.80 Å), 5 C (1 at 2.64, 2 at 2.92 and 2 at 2.98 Å) and 12 Ac at 3.97 to 4.39 Å", "C": "1 C at 1.30 Å and 5 Ac (1 at 2.64, 2 at 2.92 and 2 at 2.98 Å)", "H": "4 Ac (1 at 2.55, 2 at 2.58 and 1 at 2.80 Å)"}, "lowest_mixture_of_other_formulas": [{"formula": "AcC2", "space_group": "Immm", "share_of_atoms": 0.5, "formation_energy_eV_per_atom": -0.262, "structure_is_from": "our own calculations"}, {"formula": "AcH2", "space_group": "Fm-3m", "share_of_atoms": 0.5, "formation_energy_eV_per_atom": -0.688, "structure_is_from": "the Materials Project"}], "energy_above_that_mixture_meV_per_atom": -4}, "structure": {"cell": {"a": 7.608, "b": 4.158, "c": 6.962, "beta": 94.31}, "sites": [["Ac", "4i", 0.1485, 0, 0.2466], ["C", "4i", 0.433, 0, 0.0528], ["H", "4i", 0.1867, 0, 0.6137]], "relaxed_in": "r²SCAN", "before_relaxation": {"source": "a calculated one from the Alexandria database", "space_group": "C2/m", "cell": {"a": 7.621, "b": 4.139, "c": 6.954, "beta": 94.23}, "sites": [["Ac", "4i", 0.1484, 0, 0.2468], ["C", "4i", 0.4327, 0, 0.0533], ["H", "4i", 0.1855, 0, 0.6135]]}}, "notes_on_the_results": {"notes": ["Through its 5 C and 4 H, Ac shares faces with 3 Ac, and edges with 11 Ac.", "The relaxed crystal is itself among the listed phases, one from our own calculations.", "No lower state came from starting with parallel spins."]}, "run_times": {"relaxation_and_ground_state": ["The learned potential PET-MAD, first guess at the structure, which DFT may not use (6 atoms): 11 s on 4 vCPUs (AMD EPYC).", "r²SCAN single point, 5 runs (6 atoms): from 14 s (300 k-points, light settings) to 91 s (300 k-points, spin-polarised, light settings) on 4 vCPUs (Intel Xeon), summing to 3.3 min.", "r²SCAN relaxation (6 atoms, 384 k-points, 11 steps): 49 s on 16 vCPUs (Intel Xeon).", "r²SCAN single point with band energies (6 atoms, 432 k-points, bands at 554 k-points): 10 s on 16 vCPUs (Intel Xeon).", "r²SCAN single point with density of states (6 atoms, 192 k-points, 1,536-point k-mesh for the density of states): 9 s on 16 vCPUs (Intel Xeon).", "r²SCAN+SOC single point with density of states (6 atoms, 192 k-points, 1,536-point k-mesh for the density of states): 56 s on 16 vCPUs (Intel Xeon).", "Together these used 47 vCPU-minutes."]}}